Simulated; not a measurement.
{"formula": "IrSe2", "space_group": "C2/m", "property": "Mössbauer parameters", "of": {"nucleus": "193Ir"}, "method": {"name": "r²SCAN", "program": "dft", "known_error": "These runs use's own PAW data, which differ from the ground state's."}, "notes": ["Spin–orbit coupling is left out, which can move the gradients at and beside Ir. In our tests it moved some heavy elements' by next to nothing, and Bi's in Bi₂Se₃ by over half."], "structure": {"cell": {"a": 18.621, "b": 3.754, "c": 5.025, "beta": 89.98}, "sites": [["Ir", "2a", 0, 0, 0], ["Ir", "4i", 0.3406, 0, 0.4928], ["Se", "4i", 0.1219, 0, 0.7939], ["Se", "4i", 0.2189, 0, 0.2625], ["Se", "4i", 0.4571, 0, 0.7142]], "relaxed_in": "r²SCAN", "starting_structure": "a calculated one from the Alexandria database"}, "values": {"sites": {"Ir1": {"isomer_shift_mm_per_s": -0.72, "quadrupole_splitting_mm_per_s": 1.44, "Vzz_1e21_V_per_m2": 8.48, "asymmetry": 0.79, "Vzz_axis": "at 51° to its shortest bond (to Se)"}, "Ir2": {"isomer_shift_mm_per_s": -0.59, "quadrupole_splitting_mm_per_s": -2.05, "Vzz_1e21_V_per_m2": -12.6, "asymmetry": 0.6, "Vzz_axis": "along b"}}, "mean_isomer_shift_mm_per_s": -0.63}, "ground_state": {"method": "r²SCAN", "program": "dft", "energy_above_hull_meV_per_atom": 25, "magnetic_order": "none"}, "notes_on_the_results": {"notes": ["The parameters are for atoms at rest. Velocities are for the γ ray of 73 keV. The splitting has the sign of eQVzz, for the ground level's tabulated quadrupole moment Q of +751 mb (Stone, IAEA, INDC(NDS)-0833, 2021). A site's number counts its element's sites in the structure's order.", "By Löwdin's projections in the DFT code, Ir1's d orbitals hold 7.93 electrons, and dxy + dx²−y² − (dxz + dyz)/2 − dz² is −0.01, with z along the axis of Vzz; Ir2's d orbitals hold 7.93 electrons, and dxy + dx²−y² − (dxz + dyz)/2 − dz² is −0.01, with z along the axis of Vzz. These counts move charge from anions to cations, so they compare only between sites with like neighbours, and to about 0.03 electron. A positive imbalance makes Vzz more positive, but uneven p orbitals, which aren't counted, often outweigh it.", "The isomer shift is against Ir metal, from the density at the nucleus by a straight line that is fitted to the measured shifts of 7 sites. So few sites make the known error itself unsure, and five of them are complex ions, which we calculated in salts of our own choice.", "The remaining notes are on the crystal's structure and ground state.", "The crystal lies 25 meV per atom above another structure of this formula, a measured one (COD 9009096) in space group Pnma."]}, "run_times": {"this_property": ["r²SCAN single point with electric field gradients (9 atoms, 2,250 k-points): 42 s on 16 vCPUs (Intel Xeon).", "r²SCAN single point with electric field gradients on a coarser k-mesh as a check (9 atoms, 1,120 k-points): 2.7 min on 4 vCPUs (Intel Xeon).", "r²SCAN single point (9 atoms, 540 k-points): 20 s on 16 vCPUs (Intel Xeon).", "Together these used 27 vCPU-minutes."]}}